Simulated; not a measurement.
{"what": "One Ar atom of 35 eV hits amorphous SiO₂ with 1.4 free OH per nm², along the normal, as an ion from a plasma would", "aimed_at": "a point 0.1 Å from the middle of the widest gap between the top atoms", "series": "Other records change one of the energy, the projectile, the angle, the aim and the surface.", "method": "Born–Oppenheimer dynamics on r²SCAN forces from plane-wave PAW DFT in VASP, at a cutoff of 400 eV, with the PAW files O_GW_new, Si_GW, H_GW and Ar_GW, the Γ point, Gaussian smearing of 0.08 eV and no dipole correction. Our script moved the atoms by velocity Verlet, with a varying time step. The slab was relaxed in r²SCAN, to forces of 0.12 eV/Å, and starts at rest, with no thermal or zero-point motion. The Ar arrives as a neutral atom with 35 eV far from the surface, and stands for an ion that has been neutralised on its way in. The atoms at the slab's back are on weak springs, with friction and a mass of at least 16 daltons, so that they take up the shock as a deep solid would. Atoms over 6.8 Å to the side of the first contact have a weaker friction, which takes up what would have spread sideways, unless the projectile has touched them or they're off their sites. Spin-polarised states are tried as atoms come loose. They're also tried every 70 steps while a bond is broken. Up to 32 more trials come every four steps while a recoil of B, C, N, O, S, Se, Mo or W that has been torn from its bonds has no moment, or has come back with a high spin (when a lower one is tried), and up to 20 of them every ten steps while a bond is broken and there's no spin. A torn recoil counts as loose. If a trial's state is lower, and the atom or group that gains the moment is loose, that gets the difference back as motion, having been pulled back by too high a state. Otherwise the difference is lost. Whatever comes clear of the slab is taken out of the cell, and its energy is corrected for the rest of its way by calculating it and the slab apart. The run ends 60 fs after the last atom had 1 eV or was on its way out, or at a limit of time or steps. It goes on for up to 510 fs after the hardest collision while a halogen, or a projectile heavier than He, is driven in and most of the energy is potential, since it may then rebound. If a bond has changed, an atom other than H is over 2 Å from its place, or the slab has gained or lost an atom, it's then relaxed with its back held, which is a sudden quench. But this flight was stopped early, at 334 fs, and wasn't relaxed, so its greatest and closest values are those up to then. Any fall to another spin state that VASP made by itself, between trials, counts in the total's error.", "surface": "The slab was cut from a glass that the learned potential PET-MAD-S 1.6 quenched from the melt, and that r²SCAN+rVV10 relaxed to zero stress. Its lower part is held, and the cut bonds there are capped with H or OH. That potential chose which silanols to condense, and annealed the top, and r²SCAN+rVV10 then chose among several forms. This is one patch of 1.5 nm² of one glass, whose sites differ from each other and from other patches'. It has strained small rings, and hollows about 5 Å deep. Its two silanols are a vicinal pair, with no hydrogen bond. One top Si is strongly flattened, and may be unusually reactive. For this impact it was repeated sideways, to 2 times the area. The cell is Si₅₈O₁₁₆H₁₆, over 290 Å², and 10.0 Å thick. Here only 38 atoms count as its back, and the rest are free.", "known_errors": "This is one trajectory, and no yield or mean. The first collision changes smoothly with the aim and the energy, but what leaves and what damage stays can change wholly with a shift of a few tenths of an Å, as a real surface's vibrations would bring. The surface is undamaged, where one under a plasma is soon disordered. The electrons stay in their ground state, so an ion's neutralisation energy and any heating of the electrons are left out. Along the part of its path that lies no more than 1 Å outside the slab, Lindhard and Scharff's formula puts the projectile's loss to them at 2.1 eV (6% of its energy), which is only a rough guide for so slow an atom, and ignores the slab's gap, which should lessen it. The usual cells' sizes and frictions were tested with the learned potential NEP89 and a ZBL repulsion, on 780 impacts of Ar at 25 to 75 eV on 13 surfaces, against cells of about 800 to 1,500 atoms, which for the amorphous ones were wider but no deeper. The projectile's fate was the same in 97%, and the energy that it kept differed by a mean 0.4% of the impact's. Where either cell lost an atom off its top, both lost as many in about 70%. The counts of broken bonds differed by 28% of their mean. This sort of impact hasn't been checked against measurements.", "doubts": ["Some of these results are doubtful; see the notes after them."], "depths": "Depths count down from the host's top, which is the highest atom of its own elements in the slab at rest, outside any loose molecule, and are negative above that. Bonds are judged by distance.", "first_atoms_near_the_line_of_flight_in_r²SCAN": [{"atom": "O", "depth_Å": 3.37, "off_the_line_by_Å": 0.78, "bonded_to": "2 Si", "its_shortest_bond_Å": 1.63, "Bader_charge_e": -1.62}, {"atom": "Si", "depth_Å": 3.69, "off_the_line_by_Å": 1.48, "bonded_to": "4 O", "its_shortest_bond_Å": 1.63, "Bader_charge_e": 3.24}, {"atom": "O", "depth_Å": 3.6, "off_the_line_by_Å": 1.98, "bonded_to": "2 Si", "its_shortest_bond_Å": 1.64, "Bader_charge_e": -1.62}, {"atom": "O", "depth_Å": 7.25, "off_the_line_by_Å": 0.91, "bonded_to": "2 Si", "its_shortest_bond_Å": 1.58, "Bader_charge_e": -1.62}], "the_hardest_collision": {"about": "The step with the greatest force on the projectile, before anything had left. Its potential energy counts from the slab at rest and the projectile far away, and is a single point in each method on r²SCAN's structures.", "fs": 23.3, "depth_Å": 2.21, "nearest_atom": "O", "distance_Å": 1.66, "r²SCAN_force_eV_per_Å": 26.4, "the_projectile's_kinetic_energy_eV": 20.92, "potential_energy_eV": {"r²SCAN": 10.38, "r²SCAN+rVV10": 10.2, "PBEsol": 9.74, "RPBE": 10.9}, "the_methods'_spread": "1.16 eV, which is 3% of the impact's energy"}, "tests": [{"test": "The whole impact again in PBEsol, on the slab relaxed in that at the same lattice", "note": "This one reached its limit at 582 fs, and was continued while something was on its way out, for up to half as long again.", "outcome": "The Ar goes right through the slab, and keeps 1.55 eV (4.4% of its energy). Knocked out through the back: O. The impact reaches the slab's back, so the slab wasn't relaxed.", "the_fastest_recoil_eV": 12.1}, {"test": "The whole impact again in RPBE, on the slab relaxed in that at the same lattice", "note": "This one reached its limit at 582 fs, and was continued while something was on its way out, for up to half as long again.", "outcome": "The Ar goes right through the slab, and keeps 2.31 eV (6.6% of its energy). Knocked out through the back: O. The impact reaches the slab's back, so the slab wasn't relaxed.", "the_fastest_recoil_eV": 12.11}], "starting_structure": {"about": "36 atoms at and beneath the first contact, relaxed in r²SCAN. All places are in Cartesian Å, with x and y from the aim, and z from the host's top. The line of flight crosses x = y = 0 at z = -0.97.", "cell": [[11.864, 12.041, 0.0], [-12.232, 12.041, 0.0], [0.0, 0.0, 24.0]], "r²SCAN_gap_on_these_k-points_eV": 5.86, "atoms": ["H -0.94 3.73 0.15", "O -0.47 4.57 0.00", "O -0.23 -4.98 -0.55", "O -3.79 1.13 -0.69", "O 2.13 -3.19 -1.00", "O 4.51 -1.54 -1.08", "Si 0.83 -4.12 -1.49", "O -2.17 -1.30 -1.60", "O -4.77 -0.93 -1.65", "Si -3.31 -0.11 -1.69", "Si 3.24 -2.29 -1.87", "O -0.17 -3.06 -2.20", "O -0.87 5.41 -2.58", "O 2.44 -1.08 -2.62", "O -2.46 0.89 -2.70", "Si -1.12 -1.89 -2.77", "O 3.92 -3.38 -2.87", "O 5.31 -0.68 -3.35", "O -0.09 -0.77 -3.37", "O 1.20 4.03 -3.39", "O 1.49 1.31 -3.60", "Si 1.44 -0.34 -3.69", "O -4.70 -2.33 -3.82", "O -2.03 -2.50 -3.97", "Si -2.17 1.57 -4.14", "O -0.82 2.46 -4.16", "O -4.54 0.25 -4.20", "Si 0.79 2.66 -4.22", "Si -3.44 -3.11 -4.48", "O -3.45 2.52 -4.55", "O 1.89 -0.82 -5.18", "O -2.15 0.34 -5.19", "O 1.24 2.89 -5.77", "Si 2.72 -0.59 -6.56", "Si -2.39 0.43 -6.78", "O -0.90 0.15 -7.25"]}, "notes_on_the_results": {"doubts": ["The run reached its limit of computing time at 334 fs, while an atom was still fast or loose or might rebound, so more might yet have happened.", "The projectile was then at its deepest yet, so its greatest depth, its hardest collision and the fastest recoil are only those so far.", "In PBEsol and RPBE, which were followed to the end, it goes right through the slab, as it may well have done here."]}, "run_times": ["r²SCAN relaxation in VASP, 2 runs (190 atoms): 3,736 to 6,048 s each on 32 vCPUs (Intel Xeon).", "single points of a free atom or molecule in VASP, in several spin states (r²SCAN), 2 runs (1 atoms): 32 to 85 s each on 16 vCPUs (AMD EPYC).", "a leg of a r²SCAN trajectory in VASP, 12 runs (191 atoms): 7,764 to 19,500 s each on 32 vCPUs (AMD EPYC, Intel Xeon).", "single points in VASP (r²SCAN, r²SCAN+rVV10, PBEsol, RPBE), 2 runs (190 to 191 atoms): 558 to 674 s each on 32 vCPUs (AMD EPYC).", "single points of a free atom or molecule in VASP, in several spin states (r²SCAN, r²SCAN+rVV10, PBEsol, RPBE) (1 atoms): 54 s on 16 vCPUs (AMD EPYC).", "r²SCAN single point in VASP, with Bader's charges by critic2 (190 atoms): 335 s on 32 vCPUs (AMD EPYC).", "PBEsol relaxation in VASP (190 atoms): 4,004 s on 32 vCPUs (AMD EPYC).", "single points of a free atom or molecule in VASP, in several spin states (PBEsol), 2 runs (1 atoms): 13 to 18 s each on 16 vCPUs (AMD EPYC).", "a leg of a PBEsol trajectory in VASP, 13 runs (191 atoms): 3,900 to 7,588 s each on 32 vCPUs (AMD EPYC, Intel Xeon).", "RPBE relaxation in VASP, 2 runs (190 atoms): 2,780 to 5,943 s each on 32 vCPUs (AMD EPYC).", "single points of a free atom or molecule in VASP, in several spin states (RPBE), 2 runs (1 atoms): 15 to 24 s each on 16 vCPUs (AMD EPYC).", "a leg of a RPBE trajectory in VASP, 11 runs (191 atoms): 1,218 to 7,776 s each on 32 vCPUs (AMD EPYC, Intel Xeon)."]}